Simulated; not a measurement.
{"formula": "La3AuS6", "space_group": "P-1", "property": "spin–orbit splittings at the band edges", "method": {"name": "r²SCAN with spin–orbit coupling", "program": "dft", "known_error": "In our tests on 11 semiconductors with no atom heavier than tellurium, r²SCAN's split-off energies were typically 5% under the measured ones (in Carrier and Wei, arXiv:cond-mat/0403409), while its gaps are usually too narrow, and its spin splittings have had only one test against measurement (Sakano et al., arXiv:1205.3005)."}, "notes": ["The bands, and so the gap, were made self-consistent with spin–orbit coupling, with no atom moved.", "The crystal has an inversion, which with time reversal keeps every level twofold, so no band's spins are split.", "Coordinates of k are in the reciprocal axes of the conventional cell.", "The remaining notes are on the crystal's structure and ground state.", "The gap in r²SCAN+rVV10 is typically 20 to 30% too narrow, by our tests."], "structure": {"cell": {"a": 4.56, "b": 6.852, "c": 8.457, "alpha": 92.13, "beta": 103.13, "gamma": 95.32}, "sites": [["La", "1a", 0, 0, 0], ["La", "2i", 0.3675, 0.4611, 0.7233], ["Au", "1b", 0, 0, 0.5], ["S", "2i", 0.1406, 0.2913, 0.3771], ["S", "2i", 0.1724, 0.8114, 0.307], ["S", "2i", 0.4633, 0.7421, 0.9856]], "relaxed_in": "r²SCAN+rVV10", "starting_structure": "a calculated one from the Open Quantum Materials Database"}, "values": {"r²SCAN_gap_without_the_coupling_eV": 1.17, "r²SCAN_gap_with_the_coupling_eV": 1.2, "valence_top_at": "near k = (0.11, 0, −0.39)", "conduction_bottom_at": "zone-boundary point k = (0, 0.5, 0)", "valence_spin_splitting_meV": 0, "valence_spin_splitting_coefficient_α_eV_Å": 0, "conduction_spin_splitting_meV": 0, "conduction_spin_splitting_coefficient_α_eV_Å": 0}, "ground_state": {"method": "r²SCAN+rVV10", "program": "dft", "energy_above_hull_meV_per_atom": 112, "magnetic_order": "none"}, "notes_on_the_results": {"notes": ["Without the coupling, neither edge is a threefold level that lies clear of the other bands, so no split-off energy is given."]}, "run_times": {"this_property": ["r²SCAN single point (10 atoms, 40 k-points): 10 s on 4 vCPUs (AMD EPYC).", "r²SCAN single point (10 atoms, 162 k-points): 9 s on 16 vCPUs (AMD EPYC).", "r²SCAN single point with band energies (10 atoms, 40 k-points, bands at 156 k-points): 12 s on 16 vCPUs (AMD EPYC).", "r²SCAN single point with band energies, 2 runs (10 atoms, 40 k-points): 18 s (bands at 37 k-points) and 18 s (bands at 45 k-points) on 4 vCPUs (AMD EPYC).", "r²SCAN+SOC single point with band energies (10 atoms, 40 k-points, with a search for the band edges over many further k-points): 14 s on 16 vCPUs (AMD EPYC).", "Together these used 12 vCPU-minutes."]}}